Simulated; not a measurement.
{"formula": "Ba2SrPuO6", "space_group": "P2_1/c", "property": "orbital make-up of the electronic states", "method": {"name": "r²SCAN+U (U = 1 eV on Pu), with Löwdin's projections of the states", "program": "dft", "known_error": "We haven't tested it with a U on an f shell, and without a U another choice of orbitals often changes a share by 10 to 60% of itself, and typically moves a centre by 0.1 eV, or by 0.3 for an early metal's d and 0.7 for a metal's p."}, "notes": ["The DFT code projects the states on free atoms' orbitals, made orthogonal by Löwdin's method, and our own script averages over energy, so counts and shares are approximate.", "A shell's centre is the mean energy of the middle 80% of its filled states, over all its element's atoms, and its marks are the means around their 10% and 90% points. Its count includes its share of the bonds, so a formally empty shell has one too.", "What a shell has below the lowest energy that is counted, as in the 2s bands of N, O and F, is left out, so its count can be short.", "Energies are from the valence-band top, and states are counted down to −12 eV, or −17 for Ba 5p. A shell may have gaps between its marks, so its centre is a mean and needn't be a level. Weight in a distant band can pull a mark far out, and the centre too.", "The U lowers the filled states of the shell that it acts on and raises the empty ones, so these figures depend on its size.", "In reality the 5f states of Pu are much changed by spin–orbit coupling and by correlation, which are left out, so their figures are only a rough guide.", "The shares of the highest filled and the lowest empty state are means over any states that are degenerate with them. Those within 0.3 eV can differ, since a flatter band nearby can outweigh that state.", "The rest of the states lies in shells that aren't named, such as most elements' outer s, or in no orbital, as between the atoms. Most metals' empty p shells aren't projected on, so their neighbours' counts and shares take in part of that weight.", "The empty d shells of Ba and Sr are projected on for the shares, and not for the counts.", "The d shells of Ba, Sr and Pu are wide enough to take in part of the neighbours' states, so their weight in the filled states can be too high.", "These states are calculated without spin–orbit coupling, which would split Ba 5p.", "The remaining notes are on the crystal's structure and ground state.", "With spin–orbit coupling a gap in r²SCAN+U is usually too narrow, so it needn't be nearer the real one than the gap without.", "r²SCAN+U can choose the wrong magnetic order, or give one to a crystal that really has none."], "caution": "The crystal's structure or ground state is in some doubt; see the notes after the results.", "values": {"filled_shells": {"Ba 5p": {"electrons_per_atom": 5.9, "centre_eV": -11.47, "lower_mark_eV": -11.6, "upper_mark_eV": -10.8}, "Pu 6d": {"electrons_per_atom": 1.7, "centre_eV": -3.43, "lower_mark_eV": -6.1, "upper_mark_eV": -3.0}, "Pu 5f": {"electrons_per_atom": 4.7, "centre_eV": -2.08, "lower_mark_eV": -3.0, "upper_mark_eV": -0.4}, "O 2p": {"electrons_per_atom": 4.9, "centre_eV": -2.36, "lower_mark_eV": -3.6, "upper_mark_eV": -1.2}}, "shares_within_0.3_eV_of_the_valence_band_top_percent": {"Pu 5f": 57, "O 2p": 36, "Ba 5d": 4, "Sr 4d": 1, "the rest": 2}, "shares_within_0.3_eV_of_the_conduction_band_bottom_percent": {"Pu 5f": 80, "O 2p": 15, "Ba 5d": 2, "Sr 4d": 1, "the rest": 2}, "shares_of_the_highest_filled_state_percent": {"Pu 5f": 53, "O 2p": 43, "Ba 5d": 1, "the rest": 3}, "shares_of_the_lowest_empty_state_percent": {"Pu 5f": 81, "O 2p": 13, "Ba 5d": 3, "Sr 4d": 1, "the rest": 2}}, "structure": {"cell": {"a": 6.23, "b": 6.259, "c": 10.737, "beta": 124.93}, "sites": [["Ba", "4e", 0.2558, 0.0328, 0.7497], ["Sr", "2a", 0, 0, 0], ["Pu", "2d", 0.5, 0, 0.5], ["O", "4e", 0.1881, 0.0286, 0.2729], ["O", "4e", 0.2746, 0.6895, 0.039], ["O", "4e", 0.3596, 0.2344, 0.0492]], "relaxed_in": "r²SCAN+U (U = 1 eV on Pu)", "starting_structure": "a calculated one from the Alexandria database"}, "ground_state": {"method": "r²SCAN+U", "program": "dft", "energy_above_hull_meV_per_atom": 0, "magnetic_order": "antiferromagnetic"}, "notes_on_the_results": {"notes": ["The highest energy at which Ba 5p holds most of the states is −11.21 eV, and the next band begins 7.20 eV above that.", "The remaining notes are on the crystal's structure and ground state.", "The ground state's moments on plutonium are the spins alone, without the orbital moments that spin–orbit coupling brings. The real moments on plutonium, and their order, may be quite different, or they may vanish.", "The electrons with a U may settle in several states, and this is the lowest that a search found in this cell.", "The ground state's band edges weren't searched for again with spin–orbit coupling, so its gap with that may be too wide."]}, "run_times": {"this_property": ["r²SCAN+U single point with density of states, 2 runs (40 atoms, 36 k-points, 324-point k-mesh for the density of states, spin-polarised): 6.7 to 6.9 min each on 16 vCPUs (Intel Xeon).", "Of these, the runs added for the analysis of the shells (methods run: r²SCAN+U) used 1.8 vCPU-hours.", "Of these, the runs added for the analysis of the band edges (methods run: r²SCAN+U) used 1.8 vCPU-hours.", "A calculation may also rest on runs that weren't added for it."]}}